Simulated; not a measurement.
{"material": "perovskite BaTiO₃ with 5 Ca for Ba in 8 formula units, with its cations in a quasi-random order, stress-free", "wanted": "its permittivity, soft modes and gap, as a capacitor's dielectric", "series": ["perovskite BaTiO₃ with n times 1 Ca for Ba, with its cations in a quasi-random order, stress-free: the share changes", "perovskite ATiO₃ with 5 Ca for A in 8 formula units, with its cations in a quasi-random order, stress-free: A changes"], "method": "Plane-wave PAW DFT in VASP 6.6.1 (a patched build, r10), at 0 K and without spin, in a neutral periodic cell, Ba₃Ca₅Ti₈O₂₄. It has a cutoff of 600 eV, mostly the GW potentials, a correction for Pulay stress, and 8 k-points, moved a quarter of a step off Γ. Its cations' order is the one in that cell whose pair correlations are nearest to a random alloy's. The learned potential PET-MAD searched for distortions from 34 shaken starts, and PBEsol relaxed its lowest 2 minima and went on from the lowest. As the cell repeats, its remaining Ba atoms form endless sheets of sites under 4 Å apart. Each functional relaxed the atoms and the lattice itself, and went on downhill wherever a vibration at Γ was unstable, alone or with a strain, whose stiffness was taken from the learned potential. So only distortions with this cell's period were tried. Force constants are by central differences: along all 117 directions in PBEsol, and along the soft and polar ones (20 in r²SCAN+rVV10 and 19 in the LDA) in the others, with PBEsol's between the rest. Optical permittivities and Born charges are by perturbation theory, which VASP doesn't have for meta-GGAs. So each permittivity that is labelled r²SCAN+rVV10 has that functional's structure and forces, but PBEsol's optical part and Born charges on that structure. For fields of 1 MV/cm, the atoms are relaxed at fixed strain under the field's forces on their zero-field Born charges, with the symmetry that the field leaves. Gaps are on a finer mesh through Γ. A hybrid's is for the r²SCAN+rVV10 structure, as PBEsol's gap there plus the hybrid's change from it on a coarse mesh. The dielectric-dependent hybrid is PBE0 with its share of exact exchange set to 1 over PBEsol's mean optical permittivity there.", "definitions": "Permittivities are relative and at fixed strain, for one domain with classical ions at 0 K, and have no part from moving walls, hopping defects or carriers. a, b and c are the conventional axes of the ideal perovskite structure, as this cell deforms them. Where it shears them, values along a, b and c are along the three perpendicular directions that lie nearest to them. A mean is a third of the trace. A numerical range is for every force constant being 0.1 eV/Å² stiffer or softer, and a permittivity is given as over a value where a direction that carries a dipole is too flat to resolve. The permittivity between two fields is the change in electric displacement over the change in field, each applied to the relaxed cell. An axis's soft mode is the lowest transverse vibration that gives at least a tenth of the ions' permittivity along it, or else the one that gives most. Where several give about a tenth, a slight change in the forces can change which that is. A negative frequency is an imaginary one. A polar distortion is one that allows a polarisation which the ions on their ideal sites wouldn't, and may be only a dopant's off-centring. Shifts are from the nearest ideal sites, less the anions' mean shift. Their polarisation has no part from the electrons, and includes that of the atoms that move around a dopant or vacancy, which isn't ferroelectricity. Space groups hold within 0.012 Å, and coordinations are Hoppe's effective ones. A cell's framework is the bonds of the cations on Ti's sites, up to 1.3 times each one's mean length. The cell counts as its phase while it keeps most of the ideal framework's bonds, gains few others, and keeps roughly its shape, so it may be tilted, distorted, or rebuilt around a dopant.", "known_errors": ["Against measurements, where the first method is judged by marks that were set beforehand. In these checks alone, a cell with any polar distortion counts as having a 1/ε of 0, since none of the measured crystals is ferroelectric.", "1/ε of titanates and KTaO₃ at room temperature, in r²SCAN+rVV10, PBEsol and the LDA: 5 values are off by a mean 46%, 61% and 32%, or with signs −43%, −61% and −12% (mark 20%). That misses. Scored again afterwards, with each polar cell's own permittivity: 5 values are off by a mean 36%, 42% and 32%, or with signs −33%, −41% and −12%.", "1/ε of rutile, titanates and BaZrO₃ under 50 K, in r²SCAN+rVV10, PBEsol and the LDA: 6 values are off by a mean 32%, 49% and 31%, or with signs −27%, −49% and −2.7% (mark 20%). That misses.", "1/ε between undoped oxides or their axes, in r²SCAN+rVV10, PBEsol and the LDA: 20 changes are off by 23%, 24% and 26% of their mean size (mark 50%); the sign is right in 20, 20 and 20 of 20 (mark 80%). That passes. Scored again afterwards, with each polar cell's own permittivity: 20 changes are off by 24%, 26% and 26% of their mean size; the sign is right in 20, 19 and 20 of 20.", "1/ε with doping or alloying, in rutile, perovskites and MgO, where Al in rutile has only a sign, in r²SCAN+rVV10, PBEsol and the LDA: 7 changes are off by 132%, 122% and 136% of their mean size (mark 50%); the sign is right in 8, 5 and 7 of 10 (mark 80%). That misses. Scored again afterwards, with each polar cell's own permittivity: 7 changes are off by 62%, 72% and 63% of their mean size; the sign is right in 8, 6 and 7 of 10.", "Whether a crystal, alloy or strained film is ferroelectric when cold, in r²SCAN+rVV10, PBEsol and the LDA: it's right in 17, 15 and 17 of 19 (mark 80%). That passes.", "SrTiO₃'s permittivity between ±1 MV/cm at room temperature, from a fit that is probably extrapolated, and which of two directions in rutile a field lowers more, in r²SCAN+rVV10, PBEsol and the LDA: 1 value is off by 39%, 54% and 17%, or with signs 39%, 54% and 17% (mark 30%); the sign is right in 1, 1 and 1 of 1 (mark 100%). That misses.", "Undoped oxides' soft modes at room temperature, in r²SCAN+rVV10, PBEsol and the LDA: 11 values are off by a mean 17%, 27% and 15%, or with signs −14%, −27% and −9% (mark 15%). That misses.", "Undoped oxides' lattice constants at room temperature, in r²SCAN+rVV10, PBEsol and the LDA: 12 values are off by a mean 0.2%, 0.3% and 1.2%, or with signs −0.2%, −0.3% and −1.2% (mark 0.5%). That passes.", "Undoped oxides' optical permittivity, which for the first method is PBEsol's on its structure, in r²SCAN+rVV10, PBEsol and the LDA: 7 values are off by a mean 15%, 16% and 15%, or with signs 15%, 16% and 15% (mark 10%). That misses.", "Undoped oxides' gaps, mostly optical ones, in HSE06, the dielectric-dependent hybrid, r²SCAN+rVV10, PBEsol and the LDA: 18 values are off by a mean 8%, 6%, 29%, 42% and 40%, or with signs −2.6%, 3.0%, −29%, −42% and −40% (mark 10%); 11 changes are off by 38%, 20%, 38%, 48% and 43% of their mean size (mark 50%); the sign is right in 10, 11, 10, 9 and 10 of 11 (mark 80%). That passes.", "A ferroelectric cell's permittivity is that of one frozen domain. So a dopant or strain that makes it more polar can lower it here, and yet raise it at room temperature, by bringing the Curie point nearer. No such permittivity has a check against measurements.", "A finer k-mesh moved a soft mode's force constant by up to 0.1 eV/Å² in rutile, anatase and SrTiO₃, which is about 3% of a permittivity of 100, and 30% of one of 1,000. Equivalent axes can differ by as much. Four cases were repeated whole on finer meshes, which moved their gaps by under 1%.", "In the first 63 repeats in Quantum ESPRESSO, with other potentials, PBEsol's 1/ε differed by a median 3%. Soft crystals differed more: KTaO₃'s permittivity was about 330 here and 2,500 there, and BaO's 109 and 75.", "A doped cell is one arrangement, and not an average over them. So the arrangement, and the cell's shape, can decide the sign of a change, and of a trend with the share.", "The learned potential slightly favours polar forms. Of the first 135 cells that were searched again from another seed, two ended lower, by 1 and 4 meV per formula unit. "], "doubts": ["Some of these results are doubtful; see the notes after them."], "static_permittivity_along_a_b_c": {"r²SCAN+rVV10": [157, 131, 29.2], "PBEsol": [171, 152, 29.5], "LDA": [172, 142, 35.9]}, "optical_permittivity_along_a_b_c": {"PBEsol on the r²SCAN+rVV10 structure": [6.07, 6.09, 5.4], "PBEsol": [6.03, 6.04, 5.35], "LDA": [6.2, 6.21, 5.63]}, "along a (the most polarisable axis in PBEsol)": {"static_permittivity's_numerical_range": {"r²SCAN+rVV10": [144, 175], "PBEsol": [152, 198], "LDA": [153, 199]}, "permittivity_between_fields_of_±1_MV_per_cm": {"r²SCAN+rVV10": 127, "PBEsol": 134, "LDA": 138}, "polarisation_gained_in_each_field_uC_per_cm2": {"r²SCAN+rVV10": [11.16, 11.16], "PBEsol": [11.76, 11.76], "LDA": [12.09, 12.09]}, "energy_stored_in_each_field_J_per_cm3": {"r²SCAN+rVV10": [5.03, 5.03], "PBEsol": [5.24, 5.24], "LDA": [5.46, 5.46]}}, "soft_mode_along_a_b_c_per_cm": {"r²SCAN+rVV10": [83, 83, 174], "PBEsol": [71, 64, 168], "LDA": [69, 68, 174]}, "its_share_of_the_ions'_permittivity": {"r²SCAN+rVV10": [0.57, 0.41, 0.25], "PBEsol": [0.58, 0.48, 0.28], "LDA": [0.56, 0.45, 0.22]}, "the_cell's_lowest_and_highest_optical_vibration_per_cm": {"PBEsol": [51, 811]}, "gap_eV": {"r²SCAN+rVV10": 2.38, "PBEsol": 1.97, "LDA": 1.96, "HSE06": 3.54, "dielectric-dependent hybrid": 3.55}, "dielectric-dependent_hybrid's_share_of_exact_exchange": 0.171, "space_group": {"r²SCAN+rVV10": "Pmm2, with a polar distortion", "PBEsol": "Pmm2, with a polar distortion", "LDA": "Pmm2, with a polar distortion"}, "a_b_c_A": {"r²SCAN+rVV10": [3.857, 3.864, 3.996], "PBEsol": [3.846, 3.853, 4.002], "LDA": [3.818, 3.829, 3.918]}, "angles_deg": {"r²SCAN+rVV10": [90.0, 90.0, 90.0], "PBEsol": [90.0, 90.0, 90.0], "LDA": [90.0, 90.0, 90.0]}, "volume_per_formula_unit_A3": {"r²SCAN+rVV10": 59.56, "PBEsol": 59.32, "LDA": 57.29}, "mean_polar_shift_of_Ti_along_a_b_c_A": {"r²SCAN+rVV10": [0.0, 0.0, 0.199], "PBEsol": [0.0, 0.0, 0.213], "LDA": [0.0, 0.0, 0.168]}, "mean_angle_at_the_anions_that_join_octahedra_deg": {"r²SCAN+rVV10": 163.2, "PBEsol": 162.5, "LDA": 162.7}, "what_explains_them_in_r²SCAN+rVV10": {"by_element": {"Ba": {"mean_bond_A": 2.789, "shortest_bond_A": 2.626, "coordination": 11.1, "largest_shift_A": 0.12, "mean_PBEsol_born_charge_along_a_b_c_e": [2.65, 2.7, 2.96]}, "Ca": {"mean_bond_A": 2.549, "shortest_bond_A": 2.375, "coordination": 8.7, "largest_shift_A": 0.56, "mean_PBEsol_born_charge_along_a_b_c_e": [2.56, 2.56, 2.57]}, "Ti": {"mean_bond_A": 1.931, "shortest_bond_A": 1.805, "coordination": 5.3, "largest_shift_A": 0.25, "mean_PBEsol_born_charge_along_a_b_c_e": [6.7, 6.74, 5.35]}, "O": {"largest_shift_A": 0.38, "mean_PBEsol_born_charge_along_a_b_c_e": [-3.1, -3.12, -2.69]}}, "framework's_bonds": {"ideal": 48, "lost": 0, "new": 0}, "valence_edge": {"over_the_mean_potential_at_the_oxygen_cores_eV": 122.28, "elements'_shares": {"O": 0.99}}, "conduction_edge": {"over_the_mean_potential_at_the_oxygen_cores_eV": 124.66, "elements'_shares": {"Ti": 0.95}}}, "changes": {"from": "perovskite BaTiO₃, stress-free", "1000 over the mean static permittivity": {"r²SCAN+rVV10": -11.0, "PBEsol": -9.4, "LDA": -2.6, "methods_agree_on_the_sign": "yes"}, "the permittivity between fields of ±1 MV/cm along the most polarisable axis": {"r²SCAN+rVV10": 73.6, "PBEsol": 67.6, "LDA": -121.0, "methods_agree_on_the_sign": "no"}, "the gap, in eV": {"r²SCAN+rVV10": -0.37, "PBEsol": -0.35, "LDA": -0.17, "HSE06": -0.33, "dielectric-dependent hybrid": -0.33, "methods_agree_on_the_sign": "yes"}}, "r²SCAN+rVV10_structure": {"cell_A": [[7.715, 0.0, 0.0], [0.0, 7.728, 0.0], [0.0, 0.0, 7.992]], "fractional_positions": {"Ba": "0.0000 0.0000 0.0007; 0.0000 0.5000 0.0038; 0.0000 0.5000 0.5021", "Ca": "0.0000 0.0000 0.5486; 0.5000 0.0000 0.0098; 0.5000 0.0000 0.5164; 0.5000 0.5000 0.0592; 0.5000 0.5000 0.5080", "Ti": "0.2517 0.2415 0.2690; 0.2627 0.2523 0.7592; 0.2517 0.7585 0.2690; 0.2627 0.7477 0.7592; 0.7483 0.2415 0.2690; 0.7373 0.2523 0.7592; 0.7483 0.7585 0.2690; 0.7373 0.7477 0.7592", "O": "0.2902 0.2717 0.9865; 0.0000 0.2458 0.2285; 0.2740 0.0000 0.2116; 0.2254 0.2095 0.4913; 0.0000 0.2435 0.7568; 0.2701 0.0000 0.7652; 0.2902 0.7283 0.9865; 0.0000 0.7542 0.2285; 0.2566 0.5000 0.2656; 0.2254 0.7905 0.4913; 0.0000 0.7565 0.7568; 0.2595 0.5000 0.7148; 0.7098 0.2717 0.9865; 0.5000 0.2587 0.2803; 0.7260 0.0000 0.2116; 0.7746 0.2095 0.4913; 0.5000 0.2511 0.6910; 0.7299 0.0000 0.7652; 0.7098 0.7283 0.9865; 0.5000 0.7413 0.2803; 0.7434 0.5000 0.2656; 0.7746 0.7905 0.4913; 0.5000 0.7489 0.6910; 0.7405 0.5000 0.7148"}}, "notes_on_the_results": {"doubts": ["In r²SCAN+rVV10, PBEsol and the LDA the cell is polar, so its permittivity may be a frozen ferroelectric's, and far from that at room temperature."]}, "run_times": ["a search with the learned potential PET-MAD, 3 runs (20 to 40 atoms): 81 to 470 s each on 16 vCPUs (AMD EPYC, Intel Xeon).", "PBEsol relaxation in VASP, 3 runs (40 atoms): 240 to 625 s each on 32 vCPUs (AMD EPYC, Intel Xeon).", "PBEsol forces on displaced atoms in VASP, 5 runs (40 atoms): 1,432 to 1,732 s each on 32 vCPUs (AMD EPYC, Intel Xeon).", "r²SCAN+rVV10 relaxation in VASP (40 atoms): 1,481 s on 32 vCPUs (AMD EPYC).", "PBEsol permittivity and Born charges by perturbation theory in VASP, 2 runs (40 atoms): 2,919 to 3,551 s each on 32 vCPUs (AMD EPYC, Intel Xeon).", "r²SCAN+rVV10 forces on displaced atoms in VASP, 5 runs (40 atoms): 697 to 1,870 s each on 32 vCPUs (AMD EPYC).", "r²SCAN+rVV10 relaxation under constant forces in VASP, 2 runs (40 atoms): 1,094 to 2,564 s each on 32 vCPUs (AMD EPYC).", "r²SCAN+rVV10 levels on a fine mesh in VASP (40 atoms): 699 s on 32 vCPUs (AMD EPYC).", "PBEsol relaxation under constant forces in VASP (40 atoms): 502 s on 32 vCPUs (Intel Xeon).", "PBEsol levels on a fine mesh in VASP, 2 runs (40 atoms): 374 to 441 s each on 32 vCPUs (AMD EPYC, Intel Xeon).", "LDA relaxation in VASP (40 atoms): 807 s on 32 vCPUs (AMD EPYC).", "LDA forces on displaced atoms in VASP, 2 runs (40 atoms): 329 to 1,669 s each on 32 vCPUs (AMD EPYC).", "LDA permittivity and Born charges by perturbation theory in VASP (40 atoms): 2,177 s on 32 vCPUs (AMD EPYC).", "LDA relaxation under constant forces in VASP (40 atoms): 432 s on 32 vCPUs (Intel Xeon).", "LDA levels on a fine mesh in VASP (40 atoms): 685 s on 32 vCPUs (AMD EPYC).", "HSE06 single point in VASP, 3 runs (20 to 40 atoms): 410 to 1,103 s each on 32 vCPUs (AMD EPYC, Intel Xeon).", "dielectric-dependent hybrid single point in VASP (40 atoms): 1,008 s on 32 vCPUs (AMD EPYC).", "PBEsol relaxation in VASP, 6 runs (20 atoms): 103 to 265 s each on 16 vCPUs (AMD EPYC, Intel Xeon).", "PBEsol forces on displaced atoms in VASP, 4 runs (20 atoms): 582 to 845 s each on 16 vCPUs (AMD EPYC).", "r²SCAN+rVV10 relaxation in VASP, 2 runs (20 atoms): 628 to 630 s each on 16 vCPUs (AMD EPYC).", "PBEsol permittivity and Born charges by perturbation theory in VASP, 2 runs (20 atoms): 872 to 1,120 s each on 16 vCPUs (AMD EPYC, Intel Xeon).", "r²SCAN+rVV10 forces on displaced atoms in VASP, 5 runs (20 atoms): 498 to 1,066 s each on 16 vCPUs (AMD EPYC, Intel Xeon).", "LDA relaxation in VASP, 2 runs (20 atoms): 141 to 174 s each on 16 vCPUs (AMD EPYC, Intel Xeon).", "LDA forces on displaced atoms in VASP, 3 runs (20 atoms): 151 to 623 s each on 16 vCPUs (AMD EPYC).", "PBEsol levels on a fine mesh in VASP, 2 runs (20 atoms): 107 to 291 s each on 16 vCPUs (AMD EPYC, Intel Xeon)."]}